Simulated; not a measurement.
{"formula": "CrNi2Si3", "space_group": "Pmc2_1", "property": "magnetic ground state among collinear orders", "method": {"name": "r²SCAN", "program": "dft", "known_error": "On metals of V to Ni other than oxides and halides in our tests, it told rightly whether a magnet has a net moment or is an antiferromagnet in 82 of 96, made strong magnets' net moments 14% too large on average, and gave moments to 13 of 22 that have no magnetic order. Its competing phases and elements may have used any of our builds. Put on one zero, their energies agreed within 0.13 meV per atom in nine of ten, but about one magnetic run in fifty ended in another state."}, "notes": ["r²SCAN puts the magnetic metals Cr, Fe and Co too low in energy beside many of their compounds, so one that has been made can seem unstable, most of all where that element is among its competing phases."], "structure": {"cell": {"a": 3.33, "b": 8.426, "c": 5.096}, "sites": [["Cr", "2a", 0, 0.1041, 0], ["Ni", "2a", 0, 0.2145, 0.4982], ["Ni", "2b", 0.5, 0.4603, 0.5192], ["Si", "2a", 0, 0.3824, 0.8387], ["Si", "2b", 0.5, 0.0684, 0.6731], ["Si", "2b", 0.5, 0.2776, 0.1891]], "relaxed_in": "r²SCAN", "starting_structure": "a guess, made by putting other elements into a known structure and scaling its cell"}, "values": {"magnetic_order": "none", "kind_of_order_is_decided_in_this_method": true, "net_moment_μB_per_formula_unit": 0.0}, "ground_state": {"method": "r²SCAN", "program": "dft", "energy_above_hull_meV_per_atom": 58}, "notes_on_the_results": {"notes": ["No lower state came from starting with parallel or opposed spins."]}}